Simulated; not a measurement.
{"material": "Ho on 6H-SiC(0001)", "family": "contacts to silicon carbide", "design": {"semiconductor": "6H-SiC", "face": "(0001)", "contact": "Ho"}, "name": "Ho on 6H-SiC(0001)", "semiconductor": "6H-SiC", "semiconductor_face": "(0001)", "contact": "Ho", "contact_structure": "hcp", "contact_space_group": "P6_3/mmc", "spin": "none, so any magnetic order is left out", "terminating_element": null, "segregated_element": null, "method": "Periodic cells of alternating semiconductor and contact, each with two interfaces and its own orientation of the contact, which takes the strain. The learned potential PET-MAD chose each cell's endings and arrangement. Our DFT code then relaxed all but the semiconductor's middle in r²SCAN (PAW, 480 eV). A barrier joins r²SCAN's Fermi level to the bulk's HSE06 band edges through the electrostatic potential in that middle, with spin–orbit coupling in the valence edge. It is the named face's, and the interface energy is the mean of that face's and the opposite one's. The interface energy is against the bulk semiconductor and the strained contact, whose strain energy is the learned potential's, at the chemical potentials given, which are in the middle of any range that is left free, and against the pure element for any added atoms. That with no reservoir has each cell at the potentials that favour it least, of those that the two crystals allow. A relaxation has settled once its forces are under 0.12 eV/Å and the next step promises under 0.03 eV, or once they are under 0.35 eV/Å and two steps have gained under 0.03 eV.", "check_against_measurements": {"summary": "This method failed its comparison with measurements on such contacts. Against 8 published barriers of cleanly laid or reacted contacts on bare 6H-SiC, it was 0.39 eV off (root mean square), and 0.18 eV too high on average. Seven more, on oxygen-covered 3C-SiC, were 0.71 eV too low. Over all 15, the difference between two contacts was 0.51 eV off, which is worse than the 0.41 eV of predicting none, and had the right sign in only 12 of 23 pairs that differ by 0.2 eV or more. Most compounds, and interface energies, are unchecked. The calculated gaps are 0.11 to 0.14 eV under the measured ones in Hara's thesis (Kyoto University). So these values are this method's, and aren't known to be a real contact's.", "properties": {}}, "known_limit": "Where our DFT code holds a lanthanide's 4f shell in the core, it uses pslibrary's PAW files with an added f projector. That projector was set by agreement with VASP, so a repeat in VASP isn't wholly independent.", "notes": ["on this polar face the barrier is rough, as the potential's slope in the semiconductor's middle is followed in a straight line to the face", "the 4f electrons of Ho are held in the core, as for a trivalent atom", "every interface is clean and at 0 K; the search lets the outer 3 to 4 Å of each crystal mix, which for a reactive metal can take up most or all of the contact, as that may be only 11 Å thick", "the search is short and can miss the lowest arrangement, and the barriers have no image lowering or band bending", "the k-mesh is shifted to leave out the zone's centre, so states at a band's very edge aren't sampled; a negative barrier means that the Fermi level lies in the band, and its size is rough", "VASP supplied the band edges' small steps from the k-mesh to the true extrema, and the spin–orbit shift", "the learned potential was given Y in place of Ho", "the search could add or remove outer atoms, so the element that meets the contact needn't be the one that usually ends this face"], "caution": "Some of these results are doubtful; see the notes after them.", "electron_barrier_eV": 1.35, "hole_barrier_eV": 1.56, "hse06_band_gap_eV": 2.91, "interface_energy_J_per_m2": 0.21, "interface_energy_with_no_reservoir_J_per_m2": 0.39, "values_are": "means over the cells", "cells_without_a_result": 0, "barrier_standard_error_eV": 0.27, "barrier_standard_error_is": "from the 0.27 eV by which such a contact's cells usually scatter", "chemical_potentials_against_the_elements_eV": {"Si": -0.36, "C": -0.36, "Ho": 0.0}, "cells": [{"contact_face": "(0001)", "contact_strains_percent": [-1.5, -1.5], "area_angstrom2": 32.8, "formula": "C36Ho15Si38", "electron_barrier_eV": 1.35, "hole_barrier_eV": 1.56, "interface_energy_J_per_m2": 0.21, "rough_electron_barrier_at_the_opposite_face_eV": 1.34, "k_mesh": [6, 6, 1], "largest_force_eV_per_angstrom": 0.052, "relaxation_settled": true, "thickest_mixed_layer_angstrom": 2.4, "contact_atoms": 15, "contact_atoms_over_3.6_angstrom_from_the_semiconductors": 6, "structure_from_the_learned_potential": {"lattice_angstrom": [[6.153, 0.0, 0.0], [-3.077, 5.329, 0.0], [-3.533, 2.467, 38.611]], "species": ["Ho", "Ho", "Ho", "Ho", "Ho", "Ho", "C", "C", "C", "C", "Si", "Si", "Si", "Si", "C", "C", "C", "C", "Si", "Si", "Si", "Si", "C", "C", "C", "C", "Si", "Si", "Si", "Si", "C", "C", "C", "C", "Si", "Si", "Si", "Si", "C", "C", "C", "C", "Si", "Si", "Si", "Si", "C", "C", "C", "C", "Si", "Si", "Si", "Si", "C", "C", "C", "C", "Si", "Si", "Si", "Si", "C", "C", "C", "C", "Si", "Si", "Si", "Si", "C", "C", "C", "C", "Si", "Si", "Si", "Si", "Ho", "Ho", "Ho", "Si", "Si", "Ho", "Ho", "Ho", "Ho", "Ho", "Ho"], "cartesian_positions_angstrom": [[1.048, 0.04, -15.398], [0.954, 3.587, -15.402], [4.082, 1.735, -15.392], [3.04, 3.575, -12.65], [-0.029, 1.792, -12.488], [3.056, 0.009, -12.198], [-0.003, 3.542, -10.447], [1.528, 0.895, -10.447], [4.625, 0.889, -10.449], [3.076, 3.552, -10.332], [-1.558, 4.43, -9.778], [3.078, 1.797, -9.779], [1.552, 4.428, -9.777], [0.0, 1.774, -9.73], [-1.532, 4.445, -7.873], [3.075, 1.766, -7.874], [1.529, 4.444, -7.872], [-0.002, 1.776, -7.852], [3.075, 5.321, -7.24], [4.608, 2.667, -7.24], [1.543, 2.667, -7.24], [3.075, -0.001, -7.237], [-0.001, -0.002, -5.346], [4.613, 2.665, -5.346], [3.075, -0.0, -5.343], [1.538, 2.664, -5.346], [1.537, 4.441, -4.721], [3.076, 1.776, -4.721], [-1.539, 4.441, -4.721], [-0.001, 1.776, -4.723], [1.538, 4.441, -2.831], [3.077, 1.776, -2.831], [-1.538, 4.441, -2.831], [0.0, 1.776, -2.831], [0.0, 3.553, -2.204], [1.538, 0.888, -2.204], [3.077, 3.553, -2.204], [4.615, 0.888, -2.204], [0.0, 3.553, -0.317], [1.538, 0.888, -0.317], [3.077, 3.553, -0.317], [4.615, 0.888, -0.317], [0.0, 0.0, 0.314], [4.615, 2.664, 0.314], [3.077, 0.0, 0.314], [1.538, 2.664, 0.314], [0.0, 0.0, 2.206], [4.615, 2.664, 2.206], [3.077, 0.0, 2.206], [1.538, 2.664, 2.206], [0.0, 3.553, 2.831], [1.538, 0.888, 2.831], [3.077, 3.553, 2.831], [4.615, 0.888, 2.831], [-0.001, 3.553, 4.721], [1.539, 0.889, 4.728], [3.078, 3.553, 4.721], [4.615, 0.89, 4.72], [1.538, 4.442, 5.341], [3.08, 1.778, 5.35], [-1.538, 4.439, 5.35], [-0.003, 1.778, 5.35], [1.538, 4.442, 7.225], [-0.003, 1.779, 7.246], [3.08, 1.779, 7.246], [-1.538, 4.438, 7.247], [1.538, 2.672, 7.857], [3.071, 5.327, 7.86], [0.005, 5.327, 7.86], [4.615, 2.665, 7.89], [1.537, 2.683, 9.747], [3.059, 5.323, 9.752], [0.013, 5.322, 9.753], [4.614, 2.665, 9.822], [3.046, 1.762, 10.394], [0.031, 1.761, 10.394], [-1.541, 4.474, 10.399], [1.536, 4.441, 10.45], [-1.536, 2.672, 12.674], [1.541, 0.864, 12.906], [1.544, 4.332, 14.22], [3.327, 1.678, 15.1], [-0.248, 1.679, 15.104], [-1.533, 4.313, 16.146], [1.541, 2.452, 17.319], [4.598, 0.642, 17.493], [2.638, 4.228, 20.281], [2.569, 0.688, 20.328], [-0.478, 2.513, 20.28]]}, "structure_relaxed_in_r2scan": {"lattice_angstrom": [[6.153, 0.0, 0.0], [-3.077, 5.329, 0.0], [-3.51, 2.461, 38.17]], "species": ["Ho", "Ho", "Ho", "Ho", "Ho", "Ho", "C", "C", "C", "C", "Si", "Si", "Si", "Si", "C", "C", "C", "C", "Si", "Si", "Si", "Si", "C", "C", "C", "C", "Si", "Si", "Si", "Si", "C", "C", "C", "C", "Si", "Si", "Si", "Si", "C", "C", "C", "C", "Si", "Si", "Si", "Si", "C", "C", "C", "C", "Si", "Si", "Si", "Si", "C", "C", "C", "C", "Si", "Si", "Si", "Si", "C", "C", "C", "C", "Si", "Si", "Si", "Si", "C", "C", "C", "C", "Si", "Si", "Si", "Si", "Ho", "Ho", "Ho", "Si", "Si", "Ho", "Ho", "Ho", "Ho", "Ho", "Ho"], "cartesian_positions_angstrom": [[1.061, 0.032, -15.352], [0.975, 3.584, -15.35], [4.082, 1.727, -15.344], [3.08, 3.563, -12.64], [-0.003, 1.785, -12.47], [3.074, 0.009, -12.133], [-0.005, 3.539, -10.458], [1.522, 0.899, -10.457], [4.628, 0.896, -10.458], [3.074, 3.554, -10.336], [-1.564, 4.43, -9.778], [3.075, 1.804, -9.778], [1.558, 4.429, -9.778], [-0.003, 1.778, -9.732], [-1.532, 4.447, -7.874], [3.075, 1.768, -7.875], [1.528, 4.446, -7.875], [-0.002, 1.778, -7.862], [3.074, 5.324, -7.244], [4.608, 2.669, -7.243], [1.542, 2.668, -7.244], [3.075, 0.001, -7.237], [-0.001, -0.0, -5.348], [4.614, 2.666, -5.348], [3.076, 0.0, -5.342], [1.538, 2.665, -5.348], [1.537, 4.441, -4.72], [3.076, 1.776, -4.72], [-1.539, 4.442, -4.72], [-0.001, 1.777, -4.722], [1.538, 4.441, -2.831], [3.077, 1.776, -2.831], [-1.538, 4.441, -2.831], [0.0, 1.776, -2.831], [0.0, 3.553, -2.204], [1.538, 0.888, -2.204], [3.077, 3.553, -2.204], [4.615, 0.888, -2.204], [0.0, 3.553, -0.317], [1.538, 0.888, -0.317], [3.077, 3.553, -0.317], [4.615, 0.888, -0.317], [0.0, 0.0, 0.314], [4.615, 2.664, 0.314], [3.077, 0.0, 0.314], [1.538, 2.664, 0.314], [0.0, 0.0, 2.206], [4.615, 2.664, 2.206], [3.077, 0.0, 2.206], [1.538, 2.664, 2.206], [0.0, 3.553, 2.831], [1.538, 0.888, 2.831], [3.077, 3.553, 2.831], [4.615, 0.888, 2.831], [-0.001, 3.555, 4.719], [1.538, 0.89, 4.728], [3.077, 3.555, 4.719], [4.614, 0.892, 4.718], [1.538, 4.445, 5.342], [3.079, 1.781, 5.353], [-1.539, 4.439, 5.354], [-0.004, 1.781, 5.353], [1.537, 4.451, 7.225], [-0.006, 1.785, 7.247], [3.079, 1.785, 7.248], [-1.54, 4.438, 7.25], [1.537, 2.682, 7.862], [3.072, 5.333, 7.866], [0.002, 5.332, 7.866], [4.613, 2.666, 7.903], [1.536, 2.702, 9.742], [3.067, 5.33, 9.757], [0.008, 5.328, 9.757], [4.612, 2.659, 9.85], [3.019, 1.764, 10.404], [0.052, 1.767, 10.404], [-1.54, 4.478, 10.4], [1.538, 4.457, 10.508], [-1.546, 2.612, 12.572], [1.523, 0.812, 12.862], [1.531, 4.278, 14.152], [3.318, 1.691, 15.006], [-0.274, 1.68, 15.016], [-1.546, 4.251, 16.27], [1.528, 2.427, 17.188], [4.576, 0.621, 17.376], [2.717, 4.211, 20.017], [2.605, 0.667, 20.094], [-0.431, 2.506, 20.04]]}}], "notes_on_the_results": {"notes": ["in its cell the two crystals have mixed, so the interface isn't abrupt: the barrier there is that of the mixed layer found, and not of the contact's own crystal and face, and the interface energy includes the heat of that reaction, as far as this thin cell and short search let it go", "the search could add or remove atoms at the chemical potentials given, as if from a reservoir, and the interface energy includes what that gained; had the two crystals been their only source, with pure elements left over, the same cells would give 0.39 J/m², or less if those elements reacted in turn"]}, "run_times": ["structure search with the learned potential PET-MAD (89 atoms): 331 s on 16 vCPUs (Intel Xeon).", "r²SCAN relaxation in our DFT code (89 atoms): 103 s on 16 vCPUs (AMD EPYC).", "r²SCAN single point in our DFT code (89 atoms): 257 s on 16 vCPUs (AMD EPYC)."]}